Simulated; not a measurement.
{"film": "amorphous In–Zn oxide (In:Zn = 1:3)", "defect": "one added H", "method": "Plane-wave PAW DFT in VASP 6.6.1, with the potentials In_d, Ga_d_GW, Zn, O and H, at 450 eV, in a periodic amorphous cell of about 72 metal atoms, made self-consistent at the one k-point (¼, ¼, ¼). Each run begins with a rough one in PBEsol, which in a charged cell gives a BRMIX warning, as it starts from neutral atoms. Every run is a single point at a structure that r²SCAN relaxed in our DFT code, in a cell that a learned potential had quenched. A defect's structure is a minimum from a search about one site. It needn't be the lowest there, nor its charge the stable one. The cell has one defect for about 100 O, and a uniform background cancels any charge. Its O are matched to the perfect film's by the least movement, which also names any vacant site, and a distance from the defect is from the nearest of that site and its H. r²SCAN and LAK are meta-GGAs, and HSE06 is a screened hybrid. A quadrupole coupling, as NMR sees it, is C_Q = eQV_zz/h, where V_zz is the largest principal value in size of the electric field gradient at the nucleus, with the atoms at rest and no spin. η is that tensor's asymmetry, from 0 to 1, and near 1 the sign of C_Q means little. Q is 2.85783 for ²H, −25.58 for ¹⁷O, 772 for ¹¹⁵In, 107 for ⁷¹Ga and 122 for ⁶⁷Zn, in mb (Pyykkö, Mol. Phys. 116, 1328, 2018), the last good to 8%. The cores are frozen, so their polarisation is left out. The atoms described are any H, any hydroxyl's O, the nearest metal to any H on metal and, where electrons are trapped, the nearby metal or pair of metals whose spheres gain most s electrons in r²SCAN. Beside an H, those must also match the metals that hold the electrons in our DFT code. If that leaves no O or no metal, the most changed one is added, which is that within 4 Å whose 1s level the defect moves most, up or down. In, Ga and Zn count as bonded to O within 2.65, 2.35 and 2.5 Å, and to H within 2.45, 2.2 and 2.25, and H to O within 1.3.", "film's_making": "The film is modelled by 7 cubic, periodic and stoichiometric cells of 153 atoms, with no surface and no hydrogen of their own. A learned potential cooled each from a melt, at 30 K/ps from 1,900 to 700 K, at no pressure. Most compositions were cooled more slowly, but those like this one then tend to crystallise. 3 more of this film's cells were dropped for beginning to crystallise. r²SCAN relaxed the cells to zero pressure, though a cube keeps a shear stress of about 1 GPa, and aged them: it put a vacancy (neutral, and +2) or a proton at each O, or a hydride beside each metal atom, relaxed, undid that and relaxed again, and kept any form that was over 0.04 eV lower with no O–O or metal–metal bond. A wider search can still find lower ones. A sputtered or ALD film isn't made so, and its structure may differ.", "known_errors": "Against PySCF's r²SCAN with all electrons in 11 small molecules, the gradients at In, Ga and Zn were on average 10 to 12% too small with the usual potentials, and 2 to 4% with semicore ones, which free the next s and p shells. With either they were about 4% too small at O, and 3% too large at H. In four cells of amorphous InGaZnO₄, semicore potentials raised In's by 10%, Ga's by 9% and Zn's by 4%. No value here is corrected for that. In five defects' cells with the usual potentials, a cutoff of 600 eV or four k-points moved an element's in r²SCAN by under 1% on average. No larger cell was tried, and no second code has repeated a film.", "lab_check": "Against seven measured couplings of Zn, Ga and O in crystalline oxides and hydroxides, r²SCAN's median miss was 20%, which misses our bar of 15%, LAK's 20% and HSE06's 18%. r²SCAN's were 20 to 26% too small at three Ga, 43% at the one Zn, and up to 17% too large at three O. With semicore potentials, which we tried afterwards, its median miss was 18%. We found none at In or H, or in a film.", "series": "Quadrupole couplings: added H atoms in amorphous In–Zn oxide (In:Zn = 1:3)", "cell": {"name": "cell 7, site 93", "atoms_with_no_defect": "In18 Zn54 O81", "side_Å": 12.42, "film's_density_g/cm³": 6.03}, "charge": "−1", "hydrogen_is": "a hydroxyl", "atoms_within_4_Å_of_the_defect_or_described_below,_by_their_numbers_in_this_cell,_xyz_in_Å": "H 153: 0.00 0.00 0.00; O 134: -0.13 0.66 0.71; O 90: -0.23 -1.44 -1.33; In 12: 0.28 -2.39 0.46; In 1: -0.60 2.30 -0.69; O 127: 1.02 1.56 -1.77; Zn 19: -0.27 -0.30 2.54; O 135: 1.21 -1.44 2.03; O 141: -2.32 1.04 -1.10; O 93: -1.69 -1.83 1.28; Zn 47: 1.51 1.68 1.70; In 17: -2.92 -0.01 0.77; In 15: 0.77 -0.14 -2.95; In 11: -2.27 -1.08 -2.25; In 0: 3.00 1.14 -1.10; O 133: 0.77 3.26 0.75; O 94: 3.22 1.06 0.99; O 139: 2.77 -0.66 -2.26; O 86: -1.17 0.18 -3.50; O 125: 0.92 1.09 3.41; O 97: 2.35 -2.93 -0.36; Zn 27: 1.97 -2.52 -2.23; Zn 50: -2.69 2.48 2.27", "about_this_form": ["A wider search in r²SCAN has since found a lower form at this site and charge.", "In r²SCAN this form's highest filled level lies over the conduction edge or within 0.3 eV of it, so in a larger cell the band may take its electrons.", "Its H is bonded as at charge +1, and metals nearby trap the two further electrons. Except in Ga-rich films with no In, such forms nearly always lie over their site's form at +1 in HSE06, even with the Fermi level at the conduction edge."], "nuclei": [{"nucleus": "²H of atom 153", "is": "a hydroxyl's H", "neighbours_(and_how_many_O_each_metal_has)": "nearest O at 0.982 and 1.98 Å; its O has Zn at 2.07 Å (5 O), Zn at 2.17 Å (4 O), In at 2.21 Å (5 O)", "C_Q_MHz": {"r²SCAN": 0.245, "LAK": 0.245, "HSE06": 0.248}, "η": {"r²SCAN": 0.11, "LAK": 0.11, "HSE06": 0.11}}, {"nucleus": "¹⁷O of atom 134", "is": "a hydroxyl's O", "neighbours_(and_how_many_O_each_metal_has)": "Zn at 2.07 Å (5 O), Zn at 2.17 Å (4 O), In at 2.21 Å (5 O); H at 0.982 Å", "from_the_defect_Å": 0.98, "in_the_perfect_film": "Zn at 1.98 Å (4 O), Zn at 2.06 Å (4 O), In at 2.21 Å (6 O), In at 2.23 Å (5 O)", "moved_from_there_Å": 1.66, "in_the_perfect_film_in_r²SCAN": {"C_Q_MHz": 2.03, "η": 0.48}, "C_Q_MHz": {"r²SCAN": -5.97, "LAK": -6.36, "HSE06": -5.98}, "η": {"r²SCAN": 0.6, "LAK": 0.52, "HSE06": 0.65}}, {"nucleus": "¹¹⁵In of atom 17", "is": "a metal with a share of the trapped electrons", "neighbours": "O at 2.16, 2.23, 2.25, 2.37 and 2.56 Å; nearest metal Zn at 2.91 Å", "from_the_defect_Å": 3.02, "in_the_perfect_film": "O at 2.09, 2.13, 2.20, 2.21, 2.28 and 2.47 Å; nearest metal Zn at 3.05 Å", "moved_from_there_Å": 0.28, "s_electrons_gained_in_r²SCAN": 0.09, "in_the_perfect_film_in_r²SCAN": {"C_Q_MHz": -203, "η": 0.95}, "C_Q_MHz": {"r²SCAN": 121, "LAK": 128, "HSE06": 133}, "η": {"r²SCAN": 0.37, "LAK": 0.18, "HSE06": 0.19}}, {"nucleus": "⁶⁷Zn of atom 50", "is": "a metal with a share of the trapped electrons", "neighbours": "O at 1.98, 2.03 and 2.08 Å; nearest metal Zn at 2.86 Å", "from_the_defect_Å": 4.31, "in_the_perfect_film": "O at 1.93, 1.98, 1.99 and 2.00 Å; nearest metal Zn at 2.78 Å", "moved_from_there_Å": 0.25, "s_electrons_gained_in_r²SCAN": 0.07, "in_the_perfect_film_in_r²SCAN": {"C_Q_MHz": 17.3, "η": 0.13}, "C_Q_MHz": {"r²SCAN": 10.1, "LAK": 11.0, "HSE06": 11.3}, "η": {"r²SCAN": 0.61, "LAK": 0.48, "HSE06": 0.46}}], "other_atoms_within_4_Å": {"columns": "the atom (and its neighbours), its distance from the defect in Å, C_Q in MHz in the perfect film in r²SCAN, the same here in r²SCAN, LAK and HSE06, and η here in r²SCAN", "rows": ["O 90 (In3, was In3Zn) 1.98 4.17 3.89 3.60 4.18 0.90", "In 12 (5 O) 2.45 -198 -165 -163 -173 0.86", "In 1 (5 O) 2.48 -106 150 147 157 0.11", "O 127 (In3) 2.57 4.55 4.21 3.90 4.46 0.81", "Zn 19 (5 O, was 4 O) 2.58 -19.0 -22.2 -22.6 -23.1 0.41", "O 135 (InZn2) 2.77 3.58 -2.58 -2.40 -2.76 0.83", "O 141 (In3Zn) 2.78 4.10 4.26 4.08 4.53 0.58", "O 93 (In2Zn3, was In2Zn2) 2.80 2.65 2.83 2.69 2.94 0.81", "Zn 47 (4 O) 2.83 24.9 28.3 29.0 28.9 0.51", "In 15 (6 O) 3.05 205 203 202 211 0.42", "In 11 (6 O) 3.38 -178 -233 -232 -246 0.40", "In 0 (5 O) 3.39 192 177 176 189 0.10", "O 133 (InZn3) 3.43 -0.67 1.27 1.22 1.29 0.31", "O 94 (InZn3) 3.53 -1.95 -2.01 -1.91 -2.07 0.42", "O 139 (In2Zn2) 3.64 3.70 3.55 3.29 3.76 0.29", "O 86 (In3) 3.70 3.87 3.84 3.52 4.09 0.23", "O 125 (Zn4) 3.70 3.73 3.12 2.95 3.25 0.23", "O 97 (InZn3) 3.77 -3.59 -3.71 -3.60 -3.81 0.27", "Zn 27 (4 O, was 5 O) 3.90 29.4 30.9 31.5 31.1 0.27"]}, "run_times": ["r²SCAN ground state, with core levels and field gradients, in VASP, 2 runs (153 to 154 atoms): 355 to 584 s each on 16 vCPUs (AMD EPYC, Intel Xeon).", "LAK ground state, with core levels and field gradients, in VASP (154 atoms): 497 s on 16 vCPUs (Intel Xeon).", "HSE06 ground state, with core levels and field gradients, in VASP (154 atoms): 2,353 s on 16 vCPUs (AMD EPYC)."]}